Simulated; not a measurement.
{"formula": "YSc4Zn5", "space_group": "P4/mmm", "property": "optical response and colour of a metal", "method": {"name": "r²SCAN", "program": "dft", "known_error": "In our tests on 21 metals, its reflectance near 633 nm missed the measured one by 4 percentage points in the median, but by 19 to 28 in copper, TiN and AuAl₂, and in an earlier test by 38 in VN."}, "notes": ["The spectrum is that of independent particles, without local fields or spin–orbit coupling. The free electrons' damping isn't calculated, but taken as 0.1 eV. The transitions between bands are smeared by 0.1 eV, and their lifetimes, which would smooth peaks and dips, are left out.", "A reflectance is a flat surface's at normal incidence, and the colour is that of its mirror reflection in daylight. They and ε are means over polarisations. The film is free-standing and has that mean ε, and the sunlight is AM1.5G. The sphere is far smaller than the wavelength, and a value for a range is a mean over photon energy.", "The lowest plasmon is taken as the first energy at which ε₁ rises through zero with an ε₂ under 2, or under 5 if that zero is sharp. The strongest peak of energy loss can lie far higher. Over 8 eV ε₁ often grazes zero, so the plasmon can be many eV wide, and another zero could have counted. Its energy hasn't been tested against measurement."], "structure": {"cell": {"a": 3.378, "c": 16.885}, "sites": [["Y", "1a", 0, 0, 0], ["Sc", "2g", 0, 0, 0.2082], ["Sc", "2g", 0, 0, 0.4027], ["Zn", "1d", 0.5, 0.5, 0.5], ["Zn", "2h", 0.5, 0.5, 0.1147], ["Zn", "2h", 0.5, 0.5, 0.3048]], "relaxed_in": "r²SCAN", "starting_structure": "a calculated one from the Alexandria database"}, "values": {"unscreened_plasma_energy_of_free_electrons_eV": 4.09, "least_unscreened_plasma_energy_over_polarisations_eV": 3.32, "polarisation_of_plasmon_and_onset": "across c", "lowest_plasmon_eV": 13.27, "interband_onset_eV": null, "reflectance_percent": {"450 nm": 46, "550 nm": 48, "633 nm": 49, "650 nm": 50}, "permittivity_at_633_nm": {"ε1": 1.9, "ε2": 17}, "interband_ε2": {"0.5 eV": 17, "0.75 eV": 6.0, "1 eV": 6.0, "1.25 eV": 16, "1.5 eV": 22, "2 eV": 17, "3 eV": 13, "5 eV": 6.6}, "colour_CIELAB": {"L*": 75, "a*": 1, "b*": 2, "C*": 2}, "sunlight_absorbed_by_an_opaque_piece_percent": 48, "daylight_through_a_10_nm_film_percent": 29, "width_of_hyperbolic_range_eV": 0.0, "absorption_of_a_small_sphere_in_water_um2_per_um3": {"400 to 700 nm": 17, "700 to 1350 nm": 6.9}, "mean_interband_ε2_from_800_to_2500_nm": 12}, "ground_state": {"method": "r²SCAN", "program": "dft", "energy_above_hull_meV_per_atom": 7, "magnetic_order": "none"}, "notes_on_the_results": {"notes": ["The free electrons' plasma energy is 4.09 eV (4.4 across c and 3.3 along c). The plasmon is given for light polarised across c, where the crystal conducts best. That polarisation's ε₁ first rises through zero at 0.97 eV, but with an ε₂ of 7.5 that is too damped to count as a plasmon. The lowest zero that is sharp, or has little loss, is the plasmon at 13.27 eV.", "Up to 8 eV, the mean ε₂ of the transitions between bands has local peaks of 22 at 1.5 eV and 11 at 6.0 eV. For light polarised across c, the ε₂ of the transitions between bands is already over 1 at 0.3 eV, the lowest energy that is looked at, so no onset is given. A clear window, in which it stays under 1 just above the plasmon, is looked for only where the plasmon lies under 5 eV.", "Between 0.5 and 5 eV, a small sphere of it in water absorbs with its most prominent peak at 0.94 eV, where its cross-section for each volume is 14 μm² per μm³ and ε is −2.2 + 7.1i for the polarisation that absorbs most. By 5 eV that cross-section has risen further, to 68. The sphere's plasmon needs ε₁ near −3.5 and a small ε₂.", "From 5.07 eV to 5.38 eV, ε₁ is negative for one polarisation and positive for another, and that is the widest of several such stretches. But to count as hyperbolic it has to be larger in size than ε₂ in both, and no such range is 0.05 eV wide. Within that stretch it comes nearest at 5.17 eV, where ε is −0.60 + 6.6i across c and 0.52 + 5.7i along c."]}, "run_times": {"this_property": ["r²SCAN single point with independent-particle optics (10 atoms, 324 k-points, 162-point k-mesh for the optics, 141 bands, k·p interpolation between the k-points): 96 s on 4 vCPUs (Intel Xeon)."]}}